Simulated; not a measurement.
{"series": "Adatoms on Al(111) under 1.5% of biaxial compression", "what_changes": "the adatom", "about": "These values are gathered from the members' own records, and the series may have further members that aren't given here. A pair of members is compared in the methods that have both. The methods disagree on it if two put it in opposite orders, each by more than any stated margin, and it's otherwise too close to tell if one is within that margin. Signs are counted likewise. A percentage is null where the mean size is within the margin. Agreement between methods doesn't show that they're right.", "quantities": [{"quantity": "barrier for hopping, in the easiest direction, in eV", "methods_and_checks": ["Plane-wave PAW in the DFT code. Sites and paths were searched on a learned potential that was corrected to each member's first method, and were converged in every semilocal one, while any hybrid's values are single points. A barrier for hopping is the highest saddle on the lowest route that was found from the adatom's lowest site to a copy of it, less that site's energy. On flat faces, mostly of metals, r²SCAN+rVV10's barriers have a median error of 26% against 87 measurements, which misses our mark of 20%. No strained, capped, alloyed or partly covered metal was among them."], "members": [{"member": "Al", "r²SCAN+rVV10": 0.036, "PBEsol": 0.026, "RPBE": 0.028}, {"member": "Ti", "r²SCAN+rVV10": 0.135, "PBEsol": 0.098, "RPBE": 0.124}, {"member": "Mn", "r²SCAN+rVV10": 0.034, "PBEsol": 0.038, "RPBE": 0.028}, {"member": "Co", "note": "Its own record lists a doubt, and the adatom is only metastable on the surface. A rearranged structure has an adsorption energy of -4.68 eV in r²SCAN+rVV10.", "r²SCAN+rVV10": 0.128, "PBEsol": 0.056, "RPBE": 0.053}, {"member": "Ni", "r²SCAN+rVV10": 0.049, "PBEsol": 0.083, "RPBE": 0.051}, {"member": "Cu", "r²SCAN+rVV10": 0.044, "PBEsol": 0.025, "RPBE": 0.042}, {"member": "Mo", "note": "Its own record lists a doubt.", "r²SCAN+rVV10": 0.096, "PBEsol": 0.089, "RPBE": 0.158}, {"member": "Ag", "r²SCAN+rVV10": 0.07, "PBEsol": 0.06, "RPBE": 0.065}, {"member": "Ta", "r²SCAN+rVV10": 0.149, "PBEsol": 0.179, "RPBE": 0.098}, {"member": "W", "note": "Its own record lists a doubt, and the adatom is only metastable on the surface. A rearranged structure has an adsorption energy of -7.19 eV in r²SCAN+rVV10.", "r²SCAN+rVV10": 0.121, "PBEsol": 0.131, "RPBE": 0.09}, {"member": "Ir", "r²SCAN+rVV10": 0.2, "PBEsol": 0.248, "RPBE": 0.198}, {"member": "Pt", "r²SCAN+rVV10": 0.101, "PBEsol": 0.093, "RPBE": 0.103}, {"member": "Au", "r²SCAN+rVV10": 0.128, "PBEsol": 0.095, "RPBE": 0.117}], "agreement": {"margin": 0.02, "all methods": {"on_each_member's_sign": {"agree": 13, "disagree": 0}, "on_each_pair's_order": {"agree": 43, "disagree": 11, "too_close_to_tell": 24}}, "PBEsol against r²SCAN+rVV10": {"on_each_member's_sign": {"agree": 13, "disagree": 0}, "on_each_pair's_order": {"agree": 49, "disagree": 4, "too_close_to_tell": 25}, "mean_difference": -0.00538, "mean_absolute_difference_as_percent_of_the_mean_size": 24.9, "mean_absolute_difference_in_changes_between_members_as_percent_of_their_mean_size": 62.7}, "RPBE against r²SCAN+rVV10": {"on_each_member's_sign": {"agree": 13, "disagree": 0}, "on_each_pair's_order": {"agree": 49, "disagree": 6, "too_close_to_tell": 23}, "mean_difference": -0.0105, "mean_absolute_difference_as_percent_of_the_mean_size": 20.8, "mean_absolute_difference_in_changes_between_members_as_percent_of_their_mean_size": 55.0}}}, {"quantity": "adsorption energy, in eV", "methods_and_checks": ["Plane-wave PAW in the DFT code. Sites and paths were searched on a learned potential that was corrected to each member's first method, and were converged in every semilocal one, while any hybrid's values are single points. An adsorption energy is from the clean slab and the free atom, and is negative where the atom binds. Against 26 measured adsorption energies of metal atoms, nearly all on metals, r²SCAN+rVV10's median error is 26% (0.53 eV; always guessing the measured median gives 15%), and it binds too strongly in 21. That misses our mark of 10%."], "members": [{"member": "Al", "r²SCAN+rVV10": -2.732, "PBEsol": -2.885, "RPBE": -2.389}, {"member": "Ti", "r²SCAN+rVV10": -2.93, "PBEsol": -3.725, "RPBE": -3.007}, {"member": "Mn", "r²SCAN+rVV10": -2.092, "PBEsol": -2.511, "RPBE": -1.857}, {"member": "Co", "note": "Its own record lists a doubt, and the adatom is only metastable on the surface. A rearranged structure has an adsorption energy of -4.68 eV in r²SCAN+rVV10.", "r²SCAN+rVV10": -3.148, "PBEsol": -4.114, "RPBE": -2.983}, {"member": "Ni", "r²SCAN+rVV10": -3.806, "PBEsol": -4.629, "RPBE": -3.606}, {"member": "Cu", "r²SCAN+rVV10": -3.052, "PBEsol": -3.131, "RPBE": -2.43}, {"member": "Mo", "note": "Its own record lists a doubt.", "r²SCAN+rVV10": -2.556, "PBEsol": -3.615, "RPBE": -2.632}, {"member": "Ag", "r²SCAN+rVV10": -2.367, "PBEsol": -2.482, "RPBE": -1.754}, {"member": "Ta", "r²SCAN+rVV10": -4.343, "PBEsol": -5.235, "RPBE": -4.089}, {"member": "W", "note": "Its own record lists a doubt, and the adatom is only metastable on the surface. A rearranged structure has an adsorption energy of -7.19 eV in r²SCAN+rVV10.", "r²SCAN+rVV10": -3.553, "PBEsol": -4.707, "RPBE": -3.571}, {"member": "Ir", "r²SCAN+rVV10": -6.638, "PBEsol": -7.493, "RPBE": -6.165}, {"member": "Pt", "r²SCAN+rVV10": -6.334, "PBEsol": -6.675, "RPBE": -5.571}, {"member": "Au", "r²SCAN+rVV10": -3.634, "PBEsol": -3.717, "RPBE": -2.844}], "agreement": {"margin": 0.02, "all methods": {"on_each_member's_sign": {"agree": 13, "disagree": 0}, "on_each_pair's_order": {"agree": 69, "disagree": 9}}, "PBEsol against r²SCAN+rVV10": {"on_each_member's_sign": {"agree": 13, "disagree": 0}, "on_each_pair's_order": {"agree": 70, "disagree": 7, "too_close_to_tell": 1}, "mean_difference": -0.595, "mean_absolute_difference_as_percent_of_the_mean_size": 16.4, "mean_absolute_difference_in_changes_between_members_as_percent_of_their_mean_size": 31.0}, "RPBE against r²SCAN+rVV10": {"on_each_member's_sign": {"agree": 13, "disagree": 0}, "on_each_pair's_order": {"agree": 70, "disagree": 8}, "mean_difference": 0.33, "mean_absolute_difference_as_percent_of_the_mean_size": 9.8, "mean_absolute_difference_in_changes_between_members_as_percent_of_their_mean_size": 23.5}}}, {"quantity": "barrier for exchange with a surface atom, in eV", "methods_and_checks": ["Plane-wave PAW in the DFT code. Sites and paths were searched on a learned potential that was corrected to each member's first method, and were converged in every semilocal one, while any hybrid's values are single points. In an exchange the adatom takes a surface atom's place, and that atom becomes the adatom. On flat faces, mostly of metals, r²SCAN+rVV10's barriers have a median error of 26% against 87 measurements, which misses our mark of 20%. No strained, capped, alloyed or partly covered metal was among them."], "members": [{"member": "Ni", "r²SCAN+rVV10": 0.563, "PBEsol": 0.492, "RPBE": 0.456}, {"member": "Cu", "r²SCAN+rVV10": 0.65, "PBEsol": 0.561, "RPBE": 0.553}, {"member": "Mo", "note": "Its own record lists a doubt.", "r²SCAN+rVV10": 0.706, "PBEsol": 0.572, "RPBE": 0.512}, {"member": "W", "note": "Its own record lists a doubt, and the adatom is only metastable on the surface. A rearranged structure has an adsorption energy of -7.19 eV in r²SCAN+rVV10.", "r²SCAN+rVV10": 0.551, "PBEsol": 0.655, "RPBE": 0.475}, {"member": "Ir", "r²SCAN+rVV10": 0.583, "PBEsol": 0.553, "RPBE": 0.52}, {"member": "Pt", "r²SCAN+rVV10": 0.572, "PBEsol": 0.493, "RPBE": 0.502}, {"member": "Au", "r²SCAN+rVV10": 0.689, "PBEsol": 0.618, "RPBE": 0.631}], "agreement": {"margin": 0.02, "all methods": {"on_each_member's_sign": {"agree": 7, "disagree": 0}, "on_each_pair's_order": {"agree": 7, "disagree": 6, "too_close_to_tell": 8}}, "PBEsol against r²SCAN+rVV10": {"on_each_member's_sign": {"agree": 7, "disagree": 0}, "on_each_pair's_order": {"agree": 8, "disagree": 5, "too_close_to_tell": 8}, "mean_difference": -0.0529, "mean_absolute_difference_as_percent_of_the_mean_size": 13.4, "mean_absolute_difference_in_changes_between_members_as_percent_of_their_mean_size": 105.7}, "RPBE against r²SCAN+rVV10": {"on_each_member's_sign": {"agree": 7, "disagree": 0}, "on_each_pair's_order": {"agree": 13, "disagree": 1, "too_close_to_tell": 7}, "mean_difference": -0.095, "mean_absolute_difference_as_percent_of_the_mean_size": 15.4, "mean_absolute_difference_in_changes_between_members_as_percent_of_their_mean_size": 65.8}}}]}